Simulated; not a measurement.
{"step": "(EtCp)* + O* → cyclo[C(CHCH3)CHCHCHCH]* + OH*", "abbreviations": {"EtCp": "ethylcyclopentadienyl, C7H9"}, "face": "Ir(111)", "about": "Part of a network of reactions for the thermal atomic layer deposition of Ir on itself. The slab was cut from the crystal at rev-vdW-DF2's lattice (a = 3.859 Å), and is 11.1 Å thick, with its lowest 67% of atoms held. In rev-vdW-DF2's tests of this slab with Cl, CO and an adatom, a finer k-mesh than the energies' moved an energy of adsorption by up to 0.02 eV (1.0%), a wider cell (where the site was the same) by 0.05 eV (2.3%), and more held layers by 0.06 eV (2.9%), where the percentages are of those energies' mean size.", "method": "Plane-wave PAW DFT in our DFT code. rev-vdW-DF2 made the structures and vibrations, from starts that learned potentials proposed, and r²SCAN+rVV10, optB88-vdW and RPBE are single points on those structures. optB88-vdW is close kin to rev-vdW-DF2, so their agreement shows little, and RPBE has no dispersion, so it binds large fragments too weakly. A star marks what is adsorbed. Each fragment is alone in its cell on a clean face, where a film that grows is crowded and rough. Energies are electronic, with no zero-point energy unless they say so. The slab is Ir96, with its lowest 64 atoms held, in a cell of 1.03 nm² by 30 Å, with a dipole correction. Its k-mesh is 2×2 shifted for structures and 3×3 shifted for energies, which are extrapolated from a Gaussian smearing of 0.2 eV. Each energy had a search for lower electronic states. rev-vdW-DF2's also tested for a magnet, and the other methods have spin only where it found one. Wavenumbers are with the slab held still, so by the reduced mass the stretch of a bond to one of its atoms is too low, by up to about half where that atom is much the lighter. Reactants and products are each at their lowest found, and apart, from runs that aren't among those timed here. Atoms count as bonded within 1.22 times the sum of their covalent radii plus 0.1 Å, and hollows of different stacking aren't told apart.", "search": "The learned potential PET-MAD began 18 scans and 40 guesses with the bonds half made, and refined the lowest, which it also tried at 24 other places. Another learned potential climbed from 32 copies of the lowest tops. DFT tried 3 of the lowest paths, and a lower one may exist. Moves between sites and conformers are taken to be faster than the step. One calculator jumped between all these structures, which is the likely cause of any warning on its trajectory's energy.", "known_errors": ["Against 15 barriers of small molecules on Ru, Rh, Ir and NiAl, derived from measurements (three are those of functionals that match molecular beams, one of them RPBE), the mean absolute error was 0.41 eV (46% of the mean size) in rev-vdW-DF2, 0.50 (55%) in r²SCAN+rVV10, 0.35 (39%) in optB88-vdW and 0.16 (18%) in RPBE. On average rev-vdW-DF2 put the 7 from the gas 0.56 eV (77%) too low, the 5 splittings on the surface 0.29 eV (31%) too low and the 3 recombinations 0.28 eV (22%) too high. In rev-vdW-DF2, 29 differences between them of over 0.2 eV (0.87 on average) were 58% off, and 86% had the right sign. So rev-vdW-DF2 missed our pass mark (0.2 eV and 25%, with differences under 50% off and 85% right in sign). RPBE met it. Trends between faces are barely tested. No measured case had a halogen, a precursor or a large ligand, or was on Mo or a silicide.", "A random 162 steps were searched again on PET-MAD alone, about three times as hard and from another seed. In rev-vdW-DF2 its top was over 0.1 eV lower (about 14% of a typical barrier) in 24, and that much higher in 11. Only 10 of the lower ones were converged saddles that lead to the products, and those were at most 0.5 eV lower.", "As a test of the program alone, VASP made r²SCAN+rVV10 single points on the same structures for 1099 steps of smaller fragments without spin. Its barriers differed from our DFT code's by a mean 0.004 eV (0.6% of their mean size), and by at most 0.03."], "outcome": "The top is a saddle that was converged on DFT's forces, with a negative curvature along its mode. DFT relaxations from its two sides gave the structures before and after it. Those could stop at 0.05 eV/Å, so either may be a shelf and no true minimum.", "top_above_the_reactants_eV": {"rev-vdW-DF2": 1.06, "r²SCAN+rVV10": 1.13, "optB88-vdW": 1.07, "RPBE": 1.02, "range": "0.11 eV, 10% of their mean size (0.07 eV without RPBE)"}, "reaction_energy_eV": {"rev-vdW-DF2": -0.3, "r²SCAN+rVV10": -0.4, "optB88-vdW": -0.25, "RPBE": -0.16, "range": "0.24 eV, 86% of their mean size (0.15 eV without RPBE)", "signs": "agree"}, "rates": {"about": "By transition-state theory, at kT/h over the highest in free energy of the top and the two sides, with no tunnelling, diffusion or count of equivalent paths. Where two fragments meet, a constant is per site, and is to be multiplied by both coverages. The adsorbate's atoms vibrate harmonically on a rigid slab, with imaginary modes and those under 50 cm⁻¹ raised to that, which understates the entropy of what is loosely bound.", "°C": [200, 300, 400], "forward": {"rev-vdW-DF2_zero_point_change_to_the_top_eV": -0.14, "rev-vdW-DF2_prefactor_over_the_top_at_300_°C_per_s": "8.2e+12", "log10_rate_constant_per_s": {"rev-vdW-DF2": [3.0, 4.8, 6.0], "r²SCAN+rVV10": [2.3, 4.2, 5.5], "optB88-vdW": [2.9, 4.7, 6.0], "RPBE": [3.4, 5.1, 6.3], "range": [1.1, 0.9, 0.8], "range_without_RPBE": [0.7, 0.6, 0.5]}}, "backward": {"rev-vdW-DF2_zero_point_change_to_the_top_eV": -0.14, "rev-vdW-DF2_prefactor_over_the_top_at_300_°C_per_s": "1.0e+13", "log10_rate_constant_per_s": {"rev-vdW-DF2": [-0.1, 2.2, 3.8], "r²SCAN+rVV10": [-1.8, 0.8, 2.7], "optB88-vdW": [0.4, 2.6, 4.2], "RPBE": [1.8, 3.8, 5.2], "range": [3.6, 3.0, 2.5], "range_without_RPBE": [2.2, 1.8, 1.5]}}}, "in_rev-vdW-DF2": {"apart": {"(EtCp)*": "C to 1 Ir (×5)", "O*": "O to 3 Ir", "cyclo[C(CHCH3)CHCHCHCH]*": "C to 1 Ir (×5)", "OH*": "O to 2 Ir"}, "along_the_path": {"before": {"eV_against_the_top_on_the_structures_mesh": -0.88, "parting_C5–H7_Å": 1.1, "forming_H7–O17_Å": 2.06, "bonded": "C to 1 Ir (×5); O to 3 Ir"}, "top": {"eV_against_the_top_on_the_structures_mesh": 0.0, "parting_C5–H7_Å": 1.43, "forming_H7–O17_Å": 1.15, "bonded": "C to 1 Ir (×4); O to 3 Ir"}, "after": {"eV_against_the_top_on_the_structures_mesh": -0.05, "parting_C5–H7_Å": 1.74, "forming_H7–O17_Å": 1.02, "bonded": "C to 1 Ir (×4); O to 3 Ir"}}, "at_the_top": {"bonds_to_the_slab_Å": {"C9–Ir(s)": [2.18], "C11–Ir(s)": [2.11], "C13–Ir(s)": [2.21], "C15–Ir(s)": [2.21], "O17–Ir(s)": [2.11, 2.14, 2.19]}, "own_bonds_Å": {"C1–C5": 1.51, "C5–C8": 1.4, "C8–C9": 1.47, "C9–C11": 1.51, "C11–C13": 1.49, "C8–C15": 1.47, "C13–C15": 1.44, "H7–O17": 1.15}, "bader_charge_e": -0.67, "bader_charges_e": {"C1": 0.03, "C5": -0.12, "C8": -0.02, "C9": -0.1, "C11": -0.08, "C13": -0.09, "C15": -0.09, "O17": -0.92}, "work_function_eV": {"clean": 5.75, "with_it": 4.44}, "d_band_centre_of_the_bonded_atoms_when_clean_eV": -2.13, "largest_move_of_a_slab_atom_Å": 0.22, "wavenumbers_cm-1": "870i 72 120 141 151 158 232 260 293 338 389 418 440 473 573 613 637 658 740 829 847 857 881 912 915 938 961 994 998 1031 1049 1101 1158 1190 1207 1233 1272 1297 1337 1369 1436 1442 1536 2924 2974 2990 3008 3022 3045 3050 3090", "structure_Å": "C1 0.00 0.00 4.02; H2 0.31 -0.96 4.46; H3 0.74 0.27 3.25; H4 0.05 0.76 4.82; C5 -1.39 -0.11 3.44; H6 -2.12 -0.73 3.97; H7 -1.15 -1.04 2.39; C8 -1.94 0.93 2.68; C9 -1.24 2.12 2.18; H10 -0.28 2.37 2.64; C11 -2.27 3.22 2.07; H12 -2.13 4.10 2.72; C13 -3.58 2.52 2.15; H14 -4.49 3.04 2.46; C15 -3.37 1.11 2.37; H16 -4.13 0.44 2.79; O17 -0.92 -1.64 1.43; Ir(s) -0.90 1.52 0.11; Ir(s) -2.28 3.87 0.06; Ir(s) -3.70 1.46 0.21; Ir(s) -2.31 -0.91 -0.01; Ir(s) -0.93 -3.31 0.02; Ir(s) 0.47 -0.87 0.04"}}, "run_times": ["a search for a fragment's poses with the learned potential PET-MAD (112 atoms): 330 s on 16 vCPUs (AMD EPYC).", "a search for a step's saddles with the learned potential PET-MAD (113 atoms): 2,746 s on 16 vCPUs (AMD EPYC).", "rev-vdW-DF2 search for a saddle and its ends in our DFT code, with the learned potential PET-MAD choosing the steps (113 atoms): 1,487 s on 16 vCPUs (AMD EPYC).", "rev-vdW-DF2 relaxation of a slab in our DFT code (96 atoms): 58 s on 16 vCPUs (AMD EPYC).", "rev-vdW-DF2 single point on a slab in our DFT code, with a search for lower electronic states, 3 runs (96 to 113 atoms): 37 to 569 s each on 16 vCPUs (AMD EPYC).", "r²SCAN+rVV10 single point on a slab in our DFT code, with a search for lower electronic states, 2 runs (96 to 113 atoms): 276 to 380 s each on 16 vCPUs (AMD EPYC).", "optB88-vdW single point on a slab in our DFT code, with a search for lower electronic states, 2 runs (96 to 113 atoms): 70 to 113 s each on 16 vCPUs (AMD EPYC).", "RPBE single point on a slab in our DFT code, with a search for lower electronic states, 2 runs (96 to 113 atoms): 52 to 81 s each on 16 vCPUs (AMD EPYC).", "searches for saddles and their ends with a learned potential, and not DFT (113 atoms): 12 s on one shared H100.", "rev-vdW-DF2 force constants of an adsorbate by finite differences in our DFT code, 3 runs (113 atoms): 874 to 1,168 s each on 16 vCPUs (AMD EPYC)."]}